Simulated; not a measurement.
{"series": "Guests in place of Cu at 0.0 and 3.7 Å in Cu(110)", "what_changes": "the guest", "about": "These values are gathered from the members' own records, and the series may have further members that aren't given here. A pair of members is compared in the methods that have both. The methods disagree on it if two put it in opposite orders, each by more than any stated margin, and it's otherwise too close to tell if one is within that margin. Signs are counted likewise. A percentage is null where the mean size is within the margin. Agreement between methods doesn't show that they're right.", "quantities": [{"quantity": "the formation energy at the inner site, in eV", "methods_and_checks": ["Plane-wave PAW DFT in VASP 6.6.1, with its usual datasets at 450 eV. rev-vdW-DF2 made the structures, from the proposals of the learned potential PET-MAD. RPBE, BEEF-vdW and r²SCAN+rVV10 are single points on those, with all lengths scaled to each one's own lattice. The face is an ideal one, in a small cell with no other defect, and energies are electronic unless they say otherwise. The outer site is that element's outermost, and the inner one the deepest that was calculated on the same sublattice, each with its depth under the face's outermost atoms. B, C, N, O, P, S, the halogens, Ga, As, In and Sb are counted from their hydrides less H2, H from H2, Mn from its free atom, and the rest from their solids. Our check against measurements, mostly quoted ones, had only lone atoms in pure metals, with no halogen and only two on a lattice site. It added the interstitials' zero-point energies. For the deepest H's energy against the enthalpy of solution in the bulk, in 14 cases (H), rev-vdW-DF2 was off by a mean 0.11 eV (24% of their mean size), and by 21% in the changes between them, which met our mark. The first figure is 42% in RPBE, 52% in BEEF-vdW and 23% in r²SCAN+rVV10. For the face's state against the deepest, beside the enthalpy of segregation, in 15 cases (C, S, Si and H), rev-vdW-DF2 was off by a mean 0.29 eV (23% of their mean size), and by 56% in the changes between them, which missed our mark. The first figure is 25% in RPBE, 25% in BEEF-vdW and 30% in r²SCAN+rVV10. Those on a lattice site were off by 0.70 eV (50%) and 0.75 eV (79%), against measurements that we had marked beforehand as weak."], "members": [{"member": "H", "note": "At 0.0 Å the guest lies 1.9 Å off the site, at the side of the vacancy, whose own cost these energies include. At 3.7 Å the guest lies 1.7 Å off the site, at the side of the vacancy, whose own cost these energies include. The state at 0.0 Å isn't the lowest that was found. A structure with the guest over 2.4 Å from the site lies 0.05 eV lower, in rev-vdW-DF2 on the structures' mesh, and such structures weren't sought for themselves. The state at 1.2 Å isn't the lowest that was found. A structure with one of the film's atoms moved by over 1.5 Å lies 0.71 eV lower, in rev-vdW-DF2 on the structures' mesh, and such structures weren't sought for themselves.", "rev-vdW-DF2": 1.32, "RPBE": 1.31, "BEEF-vdW": 1.4, "r²SCAN+rVV10": 1.34}, {"member": "B", "note": "The state at 1.2 Å has a whole plane of the film shifted sideways by 0.3 Å, so its energy may depend on the slab's size. The state at 3.7 Å has a whole plane of the film shifted sideways by 0.4 Å, so its energy may depend on the slab's size."}, {"member": "N", "note": "At 0.0 Å the guest lies 1.3 Å off the site, beside or over the vacancy, rather than in it. At 3.7 Å the guest lies 1.7 Å off the site, beside or over the vacancy, rather than in it. The state at 1.2 Å isn't the lowest that was found. A structure with one of the film's atoms moved by over 1.5 Å lies 0.14 eV lower, in rev-vdW-DF2 on the structures' mesh, and such structures weren't sought for themselves. The state at 2.5 Å isn't the lowest that was found. A structure with one of the film's atoms moved by over 1.5 Å lies 0.69 eV lower, in rev-vdW-DF2 on the structures' mesh, and such structures weren't sought for themselves.", "rev-vdW-DF2": 3.49, "RPBE": 3.81, "BEEF-vdW": 3.6, "r²SCAN+rVV10": 3.72}, {"member": "O", "note": "At 0.0 Å the guest lies 1.9 Å off the site, beside or over the vacancy, rather than in it. At 3.7 Å the guest lies 1.0 Å off the site, beside or over the vacancy, rather than in it. The state at 0.0 Å isn't the lowest that was found. A structure with the guest over 2.4 Å from the site lies 0.32 eV lower, in rev-vdW-DF2 on the structures' mesh, and such structures weren't sought for themselves. The state at 1.2 Å isn't the lowest that was found. A structure with one of the film's atoms moved by over 1.5 Å lies 0.15 eV lower, in rev-vdW-DF2 on the structures' mesh, and such structures weren't sought for themselves.", "rev-vdW-DF2": 2.51, "RPBE": 2.88, "BEEF-vdW": 2.54, "r²SCAN+rVV10": 2.6}, {"member": "F", "rev-vdW-DF2": 1.84, "RPBE": 2.08, "BEEF-vdW": 1.7, "r²SCAN+rVV10": 1.86}, {"member": "Mg", "rev-vdW-DF2": -0.08, "RPBE": -0.09, "r²SCAN+rVV10": 0.09}, {"member": "Al"}, {"member": "Si", "rev-vdW-DF2": -0.2}, {"member": "P", "BEEF-vdW": 0.09, "r²SCAN+rVV10": 0.0}, {"member": "S", "note": "The state at 0.0 Å isn't the lowest that was found. A structure with the guest over 2.4 Å from the site lies 0.28 eV lower, in rev-vdW-DF2 on the structures' mesh, and such structures weren't sought for themselves."}, {"member": "Cl", "rev-vdW-DF2": 2.15, "RPBE": 2.62, "BEEF-vdW": 2.21, "r²SCAN+rVV10": 2.43}, {"member": "Sc", "r²SCAN+rVV10": 0.03}, {"member": "Ti", "BEEF-vdW": 0.3}, {"member": "Mn", "rev-vdW-DF2": -3.38, "RPBE": -2.9, "BEEF-vdW": -2.93, "r²SCAN+rVV10": -3.3}, {"member": "Co", "rev-vdW-DF2": 0.6, "RPBE": 0.6, "BEEF-vdW": 0.6}, {"member": "Ni", "rev-vdW-DF2": -0.05, "RPBE": -0.03, "BEEF-vdW": -0.04, "r²SCAN+rVV10": 0.01}, {"member": "Zn", "BEEF-vdW": -0.2}, {"member": "Ga", "rev-vdW-DF2": -1.83, "RPBE": -1.49, "BEEF-vdW": -1.68, "r²SCAN+rVV10": -1.96}, {"member": "Ge", "rev-vdW-DF2": 0.06, "RPBE": 0.06, "BEEF-vdW": 0.09, "r²SCAN+rVV10": 0.03}, {"member": "As", "rev-vdW-DF2": -0.5, "RPBE": -0.07, "BEEF-vdW": -0.4}, {"member": "Br", "rev-vdW-DF2": 2.17, "RPBE": 2.64, "BEEF-vdW": 2.25, "r²SCAN+rVV10": 2.58}, {"member": "Zr"}, {"member": "Nb", "rev-vdW-DF2": 1.17, "RPBE": 1.16, "BEEF-vdW": 1.21, "r²SCAN+rVV10": 1.32}, {"member": "Mo", "note": "The state at 0.0 Å is 0.15 eV lower with spin in rev-vdW-DF2, with a moment of 2.9 μB. Every method's energy includes that gain, and the structure wasn't relaxed with it.", "rev-vdW-DF2": 1.73, "RPBE": 1.73, "BEEF-vdW": 1.76, "r²SCAN+rVV10": 1.89}, {"member": "Ru", "RPBE": 0.9}, {"member": "Rh", "rev-vdW-DF2": -0.05, "RPBE": -0.09, "r²SCAN+rVV10": -0.07}, {"member": "Ag"}, {"member": "In", "rev-vdW-DF2": -1.71, "RPBE": -1.33, "BEEF-vdW": -1.63, "r²SCAN+rVV10": -1.68}, {"member": "Sb"}, {"member": "I", "note": "The state at 2.5 Å isn't the lowest that was found. A structure with one of the film's atoms moved by over 1.5 Å lies 0.09 eV lower, in rev-vdW-DF2 on the structures' mesh, and such structures weren't sought for themselves.", "rev-vdW-DF2": 2.34, "RPBE": 2.81, "BEEF-vdW": 2.42, "r²SCAN+rVV10": 2.84}, {"member": "Hf", "rev-vdW-DF2": 0.3}, {"member": "Ta", "rev-vdW-DF2": 1.19, "RPBE": 1.19, "BEEF-vdW": 1.27, "r²SCAN+rVV10": 1.34}, {"member": "W", "note": "The state at 0.0 Å is 0.03 eV lower with spin in rev-vdW-DF2, with a moment of 1.8 μB. Every method's energy includes that gain, and the structure wasn't relaxed with it.", "rev-vdW-DF2": 2.06, "RPBE": 2.08, "BEEF-vdW": 2.16, "r²SCAN+rVV10": 2.26}, {"member": "Ir"}, {"member": "Pt", "note": "The state at 2.5 Å may be a magnet, as its test with spin gave no usable energy.", "BEEF-vdW": -0.6}]}, {"quantity": "the energy at the outer site over that at the inner, in eV", "methods_and_checks": ["Plane-wave PAW DFT in VASP 6.6.1, with its usual datasets at 450 eV. rev-vdW-DF2 made the structures, from the proposals of the learned potential PET-MAD. RPBE, BEEF-vdW and r²SCAN+rVV10 are single points on those, with all lengths scaled to each one's own lattice. The face is an ideal one, in a small cell with no other defect, and energies are electronic unless they say otherwise. The outer site is that element's outermost, and the inner one the deepest that was calculated on the same sublattice, each with its depth under the face's outermost atoms. B, C, N, O, P, S, the halogens, Ga, As, In and Sb are counted from their hydrides less H2, H from H2, Mn from its free atom, and the rest from their solids. Our check against measurements, mostly quoted ones, had only lone atoms in pure metals, with no halogen and only two on a lattice site. It added the interstitials' zero-point energies. For the deepest H's energy against the enthalpy of solution in the bulk, in 14 cases (H), rev-vdW-DF2 was off by a mean 0.11 eV (24% of their mean size), and by 21% in the changes between them, which met our mark. The first figure is 42% in RPBE, 52% in BEEF-vdW and 23% in r²SCAN+rVV10. For the face's state against the deepest, beside the enthalpy of segregation, in 15 cases (C, S, Si and H), rev-vdW-DF2 was off by a mean 0.29 eV (23% of their mean size), and by 56% in the changes between them, which missed our mark. The first figure is 25% in RPBE, 25% in BEEF-vdW and 30% in r²SCAN+rVV10. Those on a lattice site were off by 0.70 eV (50%) and 0.75 eV (79%), against measurements that we had marked beforehand as weak."], "members": [{"member": "H", "note": "At 0.0 Å the guest lies 1.9 Å off the site, at the side of the vacancy, whose own cost these energies include. At 3.7 Å the guest lies 1.7 Å off the site, at the side of the vacancy, whose own cost these energies include. The state at 0.0 Å isn't the lowest that was found. A structure with the guest over 2.4 Å from the site lies 0.05 eV lower, in rev-vdW-DF2 on the structures' mesh, and such structures weren't sought for themselves. The state at 1.2 Å isn't the lowest that was found. A structure with one of the film's atoms moved by over 1.5 Å lies 0.71 eV lower, in rev-vdW-DF2 on the structures' mesh, and such structures weren't sought for themselves.", "RPBE": -1.03, "BEEF-vdW": -1.08, "r²SCAN+rVV10": -1.24}, {"member": "B", "note": "The state at 1.2 Å has a whole plane of the film shifted sideways by 0.3 Å, so its energy may depend on the slab's size. The state at 3.7 Å has a whole plane of the film shifted sideways by 0.4 Å, so its energy may depend on the slab's size.", "rev-vdW-DF2": -0.72, "r²SCAN+rVV10": -0.84}, {"member": "N", "note": "At 0.0 Å the guest lies 1.3 Å off the site, beside or over the vacancy, rather than in it. At 3.7 Å the guest lies 1.7 Å off the site, beside or over the vacancy, rather than in it. The state at 1.2 Å isn't the lowest that was found. A structure with one of the film's atoms moved by over 1.5 Å lies 0.14 eV lower, in rev-vdW-DF2 on the structures' mesh, and such structures weren't sought for themselves. The state at 2.5 Å isn't the lowest that was found. A structure with one of the film's atoms moved by over 1.5 Å lies 0.69 eV lower, in rev-vdW-DF2 on the structures' mesh, and such structures weren't sought for themselves.", "rev-vdW-DF2": -1.18, "RPBE": -1.11, "BEEF-vdW": -1.1, "r²SCAN+rVV10": -1.31}, {"member": "O", "note": "At 0.0 Å the guest lies 1.9 Å off the site, beside or over the vacancy, rather than in it. At 3.7 Å the guest lies 1.0 Å off the site, beside or over the vacancy, rather than in it. The state at 0.0 Å isn't the lowest that was found. A structure with the guest over 2.4 Å from the site lies 0.32 eV lower, in rev-vdW-DF2 on the structures' mesh, and such structures weren't sought for themselves. The state at 1.2 Å isn't the lowest that was found. A structure with one of the film's atoms moved by over 1.5 Å lies 0.15 eV lower, in rev-vdW-DF2 on the structures' mesh, and such structures weren't sought for themselves.", "rev-vdW-DF2": -1.32, "RPBE": -1.39, "BEEF-vdW": -1.28, "r²SCAN+rVV10": -1.43}, {"member": "Mg", "RPBE": -0.49, "BEEF-vdW": -0.5, "r²SCAN+rVV10": -0.91}, {"member": "Al", "rev-vdW-DF2": -0.08, "RPBE": 0.1}, {"member": "Si"}, {"member": "P", "rev-vdW-DF2": -1.07, "RPBE": -1.04, "r²SCAN+rVV10": -1.29}, {"member": "S", "note": "The state at 0.0 Å isn't the lowest that was found. A structure with the guest over 2.4 Å from the site lies 0.28 eV lower, in rev-vdW-DF2 on the structures' mesh, and such structures weren't sought for themselves.", "rev-vdW-DF2": -1.77, "RPBE": -1.73, "BEEF-vdW": -1.68, "r²SCAN+rVV10": -2.1}, {"member": "Sc", "rev-vdW-DF2": -0.55, "BEEF-vdW": -0.31, "r²SCAN+rVV10": -0.85}, {"member": "Ti", "rev-vdW-DF2": 0.4, "RPBE": 0.49, "BEEF-vdW": 0.53}, {"member": "Mn", "rev-vdW-DF2": 0.0, "RPBE": 0.02, "BEEF-vdW": 0.04, "r²SCAN+rVV10": -0.27}, {"member": "Co", "rev-vdW-DF2": 0.6, "BEEF-vdW": 0.49, "r²SCAN+rVV10": 0.28}, {"member": "Ni", "rev-vdW-DF2": 0.48, "r²SCAN+rVV10": 0.48}, {"member": "Zn", "rev-vdW-DF2": -0.35, "RPBE": -0.28, "r²SCAN+rVV10": -0.34}, {"member": "Ga", "rev-vdW-DF2": -0.48, "RPBE": -0.38, "r²SCAN+rVV10": -0.49}, {"member": "Ge", "rev-vdW-DF2": -0.79}, {"member": "As", "rev-vdW-DF2": -1.32, "RPBE": -1.21, "BEEF-vdW": -1.18, "r²SCAN+rVV10": -1.58}, {"member": "Zr", "rev-vdW-DF2": -0.09, "RPBE": 0.09, "BEEF-vdW": 0.17, "r²SCAN+rVV10": -0.4}, {"member": "Nb", "RPBE": 0.83, "BEEF-vdW": 0.91}, {"member": "Mo", "note": "The state at 0.0 Å is 0.15 eV lower with spin in rev-vdW-DF2, with a moment of 2.9 μB. Every method's energy includes that gain, and the structure wasn't relaxed with it.", "rev-vdW-DF2": 1.0, "BEEF-vdW": 1.06, "r²SCAN+rVV10": 0.89}, {"member": "Ru", "rev-vdW-DF2": 1.1, "RPBE": 1.02, "BEEF-vdW": 1.06, "r²SCAN+rVV10": 1.04}, {"member": "Rh"}, {"member": "Ag", "rev-vdW-DF2": -0.58, "RPBE": -0.62, "r²SCAN+rVV10": -0.7}, {"member": "In", "rev-vdW-DF2": -1.22, "RPBE": -1.06, "BEEF-vdW": -1.08, "r²SCAN+rVV10": -1.31}, {"member": "Sb", "rev-vdW-DF2": -1.92, "RPBE": -1.7, "BEEF-vdW": -1.68, "r²SCAN+rVV10": -2.22}, {"member": "Hf", "r²SCAN+rVV10": -0.01}, {"member": "Ta", "rev-vdW-DF2": 0.98, "RPBE": 1.06, "BEEF-vdW": 1.15, "r²SCAN+rVV10": 0.84}, {"member": "W", "note": "The state at 0.0 Å is 0.03 eV lower with spin in rev-vdW-DF2, with a moment of 1.8 μB. Every method's energy includes that gain, and the structure wasn't relaxed with it.", "rev-vdW-DF2": 1.4, "RPBE": 1.41, "BEEF-vdW": 1.49, "r²SCAN+rVV10": 1.35}, {"member": "Ir", "rev-vdW-DF2": 1.03, "RPBE": 0.94, "BEEF-vdW": 0.97, "r²SCAN+rVV10": 0.97}, {"member": "Pt", "note": "The state at 2.5 Å may be a magnet, as its test with spin gave no usable energy.", "rev-vdW-DF2": 0.38, "RPBE": 0.3, "BEEF-vdW": 0.31, "r²SCAN+rVV10": 0.28}]}]}